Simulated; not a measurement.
{"series": "dissociative adsorption, as the site changes (reaction: SiH₃CH₃(g) → SiH₂CH₃* + H*; crystal: Si; face: (001)-2×1; cover of the other sites: none; site's atoms: Si and Ge)", "what_changes": "the site", "about": "These values are gathered from the members' own records, and the series may have further members that aren't given here. A pair of members is compared in the methods that have both. The methods disagree on it if two put it in opposite orders, each by more than any stated margin, and it's otherwise too close to tell if one is within that margin. Signs are counted likewise. A percentage is null where the mean size is within the margin. Agreement between methods doesn't show that they're right.", "quantities": [{"quantity": "the barrier from the lowest earlier minimum on the surface to the saddle, in eV", "methods_and_checks": ["Plane-wave PAW DFT on slabs in the DFT code, with no zero-point terms. A learned potential proposed the structures, r²SCAN+rVV10 converged them, and any other method is a single point on those. This sort of step missed our check against measurements. Against 3 measured activation energies of hydrides' and HCl's sticking on Si(001) and Ge(001), with zero-point terms added and the lowest of our mechanisms for each, r²SCAN+rVV10 was off by 0.33 eV on average (98% of their mean size), and too low in each. On the same structures the error was 0.26 eV (77%) in HSE06-D3(BJ), 0.21 eV (62%) in rev-vdW-DF2, 0.19 eV (57%) in RPBE. An apparent activation energy of sticking is only a rough measure of the saddle's energy from the gas. RPBE has no dispersion term, so can put a state that dispersion binds, as it does a large adsorbed molecule, far too high. The methods' agreement is therefore also counted without it."], "members": [{"member": "at neighbouring atoms of two dimers in one row (bare Si and bare Ge)", "note": "Its own record lists a doubt.", "r²SCAN+rVV10": 0.54, "HSE06-D3(BJ)": 0.62, "rev-vdW-DF2": 0.55, "RPBE": 0.59}, {"member": "at the two atoms of one dimer (bare Si and bare Ge)", "r²SCAN+rVV10": 0.42, "HSE06-D3(BJ)": 0.5, "rev-vdW-DF2": 0.51, "RPBE": 0.36}], "agreement": {"margin": 0.03, "all methods but RPBE": {"on_each_member's_sign": {"agree": 2, "disagree": 0}, "on_each_pair's_order": {"agree": 1, "disagree": 0}}, "all methods": {"on_each_member's_sign": {"agree": 2, "disagree": 0}, "on_each_pair's_order": {"agree": 1, "disagree": 0}}, "HSE06-D3(BJ) against r²SCAN+rVV10": {"on_each_member's_sign": {"agree": 2, "disagree": 0}, "on_each_pair's_order": {"agree": 1, "disagree": 0}, "mean_difference": 0.08, "mean_absolute_difference_as_percent_of_the_mean_size": 16.7, "mean_absolute_difference_in_changes_between_members_as_percent_of_their_mean_size": 0.0}, "rev-vdW-DF2 against r²SCAN+rVV10": {"on_each_member's_sign": {"agree": 2, "disagree": 0}, "on_each_pair's_order": {"agree": 1, "disagree": 0}, "mean_difference": 0.05, "mean_absolute_difference_as_percent_of_the_mean_size": 10.4, "mean_absolute_difference_in_changes_between_members_as_percent_of_their_mean_size": 66.7}, "RPBE against r²SCAN+rVV10": {"on_each_member's_sign": {"agree": 2, "disagree": 0}, "on_each_pair's_order": {"agree": 1, "disagree": 0}, "mean_difference": -0.005, "mean_absolute_difference_as_percent_of_the_mean_size": 11.5, "mean_absolute_difference_in_changes_between_members_as_percent_of_their_mean_size": 91.7}}}, {"quantity": "the largest rise on the whole way from the reactants to the products, any desorption included, in eV", "methods_and_checks": ["Plane-wave PAW DFT on slabs in the DFT code, with no zero-point terms. A learned potential proposed the structures, r²SCAN+rVV10 converged them, and any other method is a single point on those. This sort of step missed our check against measurements. Against 3 measured activation energies of hydrides' and HCl's sticking on Si(001) and Ge(001), with zero-point terms added and the lowest of our mechanisms for each, r²SCAN+rVV10 was off by 0.33 eV on average (98% of their mean size), and too low in each. On the same structures the error was 0.26 eV (77%) in HSE06-D3(BJ), 0.21 eV (62%) in rev-vdW-DF2, 0.19 eV (57%) in RPBE. An apparent activation energy of sticking is only a rough measure of the saddle's energy from the gas. RPBE has no dispersion term, so can put a state that dispersion binds, as it does a large adsorbed molecule, far too high. The methods' agreement is therefore also counted without it."], "members": [{"member": "at neighbouring atoms of two dimers in one row (bare Si and bare Ge)", "note": "Its own record lists a doubt.", "r²SCAN+rVV10": 0.54, "HSE06-D3(BJ)": 0.62, "rev-vdW-DF2": 0.55, "RPBE": 0.59}, {"member": "at the two atoms of one dimer (bare Si and bare Ge)", "r²SCAN+rVV10": 0.42, "HSE06-D3(BJ)": 0.5, "rev-vdW-DF2": 0.51, "RPBE": 0.4}], "agreement": {"margin": 0.03, "all methods but RPBE": {"on_each_member's_sign": {"agree": 2, "disagree": 0}, "on_each_pair's_order": {"agree": 1, "disagree": 0}}, "all methods": {"on_each_member's_sign": {"agree": 2, "disagree": 0}, "on_each_pair's_order": {"agree": 1, "disagree": 0}}, "HSE06-D3(BJ) against r²SCAN+rVV10": {"on_each_member's_sign": {"agree": 2, "disagree": 0}, "on_each_pair's_order": {"agree": 1, "disagree": 0}, "mean_difference": 0.08, "mean_absolute_difference_as_percent_of_the_mean_size": 16.7, "mean_absolute_difference_in_changes_between_members_as_percent_of_their_mean_size": 0.0}, "rev-vdW-DF2 against r²SCAN+rVV10": {"on_each_member's_sign": {"agree": 2, "disagree": 0}, "on_each_pair's_order": {"agree": 1, "disagree": 0}, "mean_difference": 0.05, "mean_absolute_difference_as_percent_of_the_mean_size": 10.4, "mean_absolute_difference_in_changes_between_members_as_percent_of_their_mean_size": 66.7}, "RPBE against r²SCAN+rVV10": {"on_each_member's_sign": {"agree": 2, "disagree": 0}, "on_each_pair's_order": {"agree": 1, "disagree": 0}, "mean_difference": 0.015, "mean_absolute_difference_as_percent_of_the_mean_size": 7.3, "mean_absolute_difference_in_changes_between_members_as_percent_of_their_mean_size": 58.3}}}, {"quantity": "the saddle's energy from the gas, in eV", "methods_and_checks": ["Plane-wave PAW DFT on slabs in the DFT code, with no zero-point terms. A learned potential proposed the structures, r²SCAN+rVV10 converged them, and any other method is a single point on those. This sort of step missed our check against measurements. Against 3 measured activation energies of hydrides' and HCl's sticking on Si(001) and Ge(001), with zero-point terms added and the lowest of our mechanisms for each, r²SCAN+rVV10 was off by 0.33 eV on average (98% of their mean size), and too low in each. On the same structures the error was 0.26 eV (77%) in HSE06-D3(BJ), 0.21 eV (62%) in rev-vdW-DF2, 0.19 eV (57%) in RPBE. An apparent activation energy of sticking is only a rough measure of the saddle's energy from the gas. RPBE has no dispersion term, so can put a state that dispersion binds, as it does a large adsorbed molecule, far too high. The methods' agreement is therefore also counted without it."], "members": [{"member": "at neighbouring atoms of two dimers in one row (bare Si and bare Ge)", "note": "Its own record lists a doubt.", "r²SCAN+rVV10": -0.03, "HSE06-D3(BJ)": -0.05, "rev-vdW-DF2": 0.05, "RPBE": 0.59}, {"member": "at the two atoms of one dimer (bare Si and bare Ge)", "r²SCAN+rVV10": -0.24, "HSE06-D3(BJ)": -0.28, "rev-vdW-DF2": -0.08, "RPBE": 0.4}], "agreement": {"margin": 0.03, "all methods but RPBE": {"on_each_member's_sign": {"agree": 1, "disagree": 1}, "on_each_pair's_order": {"agree": 1, "disagree": 0}}, "all methods": {"on_each_member's_sign": {"agree": 0, "disagree": 2}, "on_each_pair's_order": {"agree": 1, "disagree": 0}}, "HSE06-D3(BJ) against r²SCAN+rVV10": {"on_each_member's_sign": {"agree": 1, "disagree": 0, "too_close_to_tell": 1}, "on_each_pair's_order": {"agree": 1, "disagree": 0}, "mean_difference": -0.03, "mean_absolute_difference_as_percent_of_the_mean_size": 22.2, "mean_absolute_difference_in_changes_between_members_as_percent_of_their_mean_size": 9.5}, "rev-vdW-DF2 against r²SCAN+rVV10": {"on_each_member's_sign": {"agree": 1, "disagree": 0, "too_close_to_tell": 1}, "on_each_pair's_order": {"agree": 1, "disagree": 0}, "mean_difference": 0.12, "mean_absolute_difference_as_percent_of_the_mean_size": 88.9, "mean_absolute_difference_in_changes_between_members_as_percent_of_their_mean_size": 38.1}, "RPBE against r²SCAN+rVV10": {"on_each_member's_sign": {"agree": 0, "disagree": 1, "too_close_to_tell": 1}, "on_each_pair's_order": {"agree": 1, "disagree": 0}, "mean_difference": 0.63, "mean_absolute_difference_as_percent_of_the_mean_size": 466.7, "mean_absolute_difference_in_changes_between_members_as_percent_of_their_mean_size": 9.5}}}, {"quantity": "the adsorption energy, in eV", "methods_and_checks": ["Plane-wave PAW DFT on slabs in the DFT code, with no zero-point terms. A learned potential proposed the structures, r²SCAN+rVV10 converged them, and any other method is a single point on those. This sort of step missed our check against measurements. Against 3 measured activation energies of hydrides' and HCl's sticking on Si(001) and Ge(001), with zero-point terms added and the lowest of our mechanisms for each, r²SCAN+rVV10 was off by 0.33 eV on average (98% of their mean size), and too low in each. On the same structures the error was 0.26 eV (77%) in HSE06-D3(BJ), 0.21 eV (62%) in rev-vdW-DF2, 0.19 eV (57%) in RPBE. An apparent activation energy of sticking is only a rough measure of the saddle's energy from the gas. RPBE has no dispersion term, so can put a state that dispersion binds, as it does a large adsorbed molecule, far too high. The methods' agreement is therefore also counted without it."], "members": [{"member": "at neighbouring atoms of two dimers in one row (bare Si and bare Ge)", "note": "Its own record lists a doubt.", "r²SCAN+rVV10": -0.57, "HSE06-D3(BJ)": -0.67, "rev-vdW-DF2": -0.5, "RPBE": 0.0}, {"member": "at the two atoms of one dimer (bare Si and bare Ge)", "r²SCAN+rVV10": -0.66, "HSE06-D3(BJ)": -0.77, "rev-vdW-DF2": -0.59, "RPBE": 0.04}], "agreement": {"margin": 0.03, "all methods but RPBE": {"on_each_member's_sign": {"agree": 2, "disagree": 0}, "on_each_pair's_order": {"agree": 1, "disagree": 0}}, "all methods": {"on_each_member's_sign": {"agree": 0, "disagree": 1, "too_close_to_tell": 1}, "on_each_pair's_order": {"agree": 0, "disagree": 1}}, "HSE06-D3(BJ) against r²SCAN+rVV10": {"on_each_member's_sign": {"agree": 2, "disagree": 0}, "on_each_pair's_order": {"agree": 1, "disagree": 0}, "mean_difference": -0.105, "mean_absolute_difference_as_percent_of_the_mean_size": 17.1, "mean_absolute_difference_in_changes_between_members_as_percent_of_their_mean_size": 11.1}, "rev-vdW-DF2 against r²SCAN+rVV10": {"on_each_member's_sign": {"agree": 2, "disagree": 0}, "on_each_pair's_order": {"agree": 1, "disagree": 0}, "mean_difference": 0.07, "mean_absolute_difference_as_percent_of_the_mean_size": 11.4, "mean_absolute_difference_in_changes_between_members_as_percent_of_their_mean_size": 0.0}, "RPBE against r²SCAN+rVV10": {"on_each_member's_sign": {"agree": 0, "disagree": 1, "too_close_to_tell": 1}, "on_each_pair's_order": {"agree": 0, "disagree": 1}, "mean_difference": 0.635, "mean_absolute_difference_as_percent_of_the_mean_size": 103.3, "mean_absolute_difference_in_changes_between_members_as_percent_of_their_mean_size": 144.4}}}, {"quantity": "the reaction energy, in eV", "methods_and_checks": ["Plane-wave PAW DFT on slabs in the DFT code, with no zero-point terms. A learned potential proposed the structures, r²SCAN+rVV10 converged them, and any other method is a single point on those. This sort of step missed our check against measurements. Against 3 measured activation energies of hydrides' and HCl's sticking on Si(001) and Ge(001), with zero-point terms added and the lowest of our mechanisms for each, r²SCAN+rVV10 was off by 0.33 eV on average (98% of their mean size), and too low in each. On the same structures the error was 0.26 eV (77%) in HSE06-D3(BJ), 0.21 eV (62%) in rev-vdW-DF2, 0.19 eV (57%) in RPBE. An apparent activation energy of sticking is only a rough measure of the saddle's energy from the gas. RPBE has no dispersion term, so can put a state that dispersion binds, as it does a large adsorbed molecule, far too high. The methods' agreement is therefore also counted without it."], "members": [{"member": "at neighbouring atoms of two dimers in one row (bare Si and bare Ge)", "note": "Its own record lists a doubt.", "r²SCAN+rVV10": -1.94, "HSE06-D3(BJ)": -1.98, "rev-vdW-DF2": -1.47, "RPBE": -0.93}, {"member": "at the two atoms of one dimer (bare Si and bare Ge)", "r²SCAN+rVV10": -2.05, "HSE06-D3(BJ)": -2.12, "rev-vdW-DF2": -1.76, "RPBE": -1.28}], "agreement": {"margin": 0.03, "all methods but RPBE": {"on_each_member's_sign": {"agree": 2, "disagree": 0}, "on_each_pair's_order": {"agree": 1, "disagree": 0}}, "all methods": {"on_each_member's_sign": {"agree": 2, "disagree": 0}, "on_each_pair's_order": {"agree": 1, "disagree": 0}}, "HSE06-D3(BJ) against r²SCAN+rVV10": {"on_each_member's_sign": {"agree": 2, "disagree": 0}, "on_each_pair's_order": {"agree": 1, "disagree": 0}, "mean_difference": -0.055, "mean_absolute_difference_as_percent_of_the_mean_size": 2.8, "mean_absolute_difference_in_changes_between_members_as_percent_of_their_mean_size": 27.3}, "rev-vdW-DF2 against r²SCAN+rVV10": {"on_each_member's_sign": {"agree": 2, "disagree": 0}, "on_each_pair's_order": {"agree": 1, "disagree": 0}, "mean_difference": 0.38, "mean_absolute_difference_as_percent_of_the_mean_size": 19.0, "mean_absolute_difference_in_changes_between_members_as_percent_of_their_mean_size": 163.6}, "RPBE against r²SCAN+rVV10": {"on_each_member's_sign": {"agree": 2, "disagree": 0}, "on_each_pair's_order": {"agree": 1, "disagree": 0}, "mean_difference": 0.89, "mean_absolute_difference_as_percent_of_the_mean_size": 44.6, "mean_absolute_difference_in_changes_between_members_as_percent_of_their_mean_size": 218.2}}}]}